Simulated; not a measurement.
{"formula": "V2O(PO4)2", "space_group": "Pnma", "property": "orbital make-up of the electronic states", "method": {"name": "r²SCAN+U (U = 1 eV on V), with Löwdin's projections of the states", "program": "our DFT code", "known_error": "In our tests on eleven compounds of Cr to Ni, VASP's U, which acts on other orbitals than our DFT code's, gave the d states 1 to 9 points more of the valence edge, in one made the lowest empty state another band's, and moved the d states' centre up by up to 0.4 eV and the anion's p down by up to 0.6 in the five where those were compared, while another choice of orbitals often changes a share by 10 to 60% of itself."}, "notes": ["Our DFT code projects the states on free atoms' orbitals, made orthogonal by Löwdin's method, and our own script averages over energy, so counts and shares are approximate.", "A shell's centre is the mean energy of the middle 80% of its filled states, over all its element's atoms, and its marks are the means around their 10% and 90% points. Its count includes its share of the bonds, so a formally empty shell has one too.", "What a shell has below the lowest energy that is counted, as in the 2s bands of N, O and F, is left out, so its count can be short.", "Energies are from the valence-band top, and states are counted down to −12 eV. A shell may have gaps between its marks, so its centre is a mean and needn't be a level. Weight in a distant band can pull a mark far out, and the centre too.", "The U lowers the filled states of the shell that it acts on and raises the empty ones, so these figures depend on its size.", "The shares of the highest filled and the lowest empty state are means over any states that are degenerate with them. Those within 0.3 eV can differ, since a flatter band nearby can outweigh that state.", "The rest of the states lies in shells that aren't named, such as most elements' outer s, or in no orbital, as between the atoms. Most metals' empty p shells aren't projected on, so their neighbours' counts and shares take in part of that weight.", "The remaining notes are on the crystal's structure and ground state.", "r²SCAN+U can choose the wrong magnetic order, or give one to a crystal that really has none.", "A U can give moments to a compound with one d electron that really has none, as it does the metal SrVO₃, and VO₂, whose ions really pair."], "caution": "The crystal's structure or ground state is in some doubt; see the notes after the results.", "values": {"filled_shells": {"V 3d": {"electrons_per_atom": 2.9, "centre_eV": -3.49, "lower_mark_eV": -7.3, "upper_mark_eV": -0.3}, "P 3p": {"electrons_per_atom": 1.0, "centre_eV": -6.26, "lower_mark_eV": -7.7, "upper_mark_eV": -3.3}, "O 2p": {"electrons_per_atom": 4.9, "centre_eV": -3.94, "lower_mark_eV": -7.5, "upper_mark_eV": -1.6}}, "shares_within_0.3_eV_of_the_valence_band_top_percent": {"V 3d": 66, "O 2p": 31, "P 3p": 1, "the rest": 2}, "shares_within_0.3_eV_of_the_conduction_band_bottom_percent": {"V 3d": 78, "O 2p": 19, "P 3p": 1, "the rest": 2}, "shares_of_the_highest_filled_state_percent": {"V 3d": 62, "O 2p": 35, "P 3p": 1, "the rest": 2}, "shares_of_the_lowest_empty_state_percent": {"V 3d": 79, "O 2p": 16, "P 3p": 2, "the rest": 3}, "other_spins_edge_below_the_valence_band_top_eV": 1.16, "other_spins_edge_above_the_conduction_band_bottom_eV": 0.88, "top_and_bottom_have_opposite_spins": false}, "structure": {"cell": {"a": 13.864, "b": 6.162, "c": 7.637}, "sites": [["V", "4a", 0, 0, 0], ["V", "4c", 0.1284, 0.25, 0.3483], ["P", "4c", 0.3084, 0.25, 0.405], ["P", "4c", 0.4404, 0.25, 0.8548], ["O", "4c", 0.0127, 0.25, 0.5011], ["O", "4c", 0.0437, 0.25, 0.1379], ["O", "4c", 0.224, 0.25, 0.536], ["O", "4c", 0.252, 0.25, 0.2303], ["O", "4c", 0.4899, 0.25, 0.6685], ["O", "8d", 0.1241, 0.5498, 0.3542], ["O", "8d", 0.1266, 0.5492, 0.9264]], "relaxed_in": "r²SCAN+U (U = 1 eV on V)", "starting_structure": "a calculated one from the Alexandria database"}, "ground_state": {"method": "r²SCAN+U", "program": "our DFT code", "energy_above_hull_meV_per_atom": 64, "magnetic_order": "ferromagnetic"}, "notes_on_the_results": {"notes": ["The remaining notes are on the crystal's structure and ground state.", "Another structure of this formula, one from the Materials Project in space group Pbcn, lies 57 meV per atom below the crystal.", "The electrons with a U may settle in several states, and this is the lowest that a search found in this cell."]}, "run_times": {"this_property": ["Our DFT code, r²SCAN+U single point with density of states (52 atoms, 48 k-points, 288-point k-mesh for the density of states, spin-polarised): 20 min on 16 vCPUs (Intel Xeon)."]}}